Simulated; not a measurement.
{"formula": "ReGa3", "space_group": "P4_2/mnm", "property": "Bader charges", "method": {"name": "r²SCAN, with Bader's analysis of the density", "program": "our DFT code", "known_error": "In our tests on over 100 crystals, our DFT code's and VASP's mean charges of an element differed by 0.01 e in the median, and by about 0.3 e at most, in perchlorates, where our DFT code's match a calculation with all the electrons."}, "notes": ["Sites are numbered by element in the order of the structure's list, and are given only where an element's atoms differ by 0.05 e or more.", "A Bader charge is not an oxidation state: in a salt it's usually smaller, and in an alloy it also counts how the atoms share the space.", "Our own script averages the atoms' charges, and gives any maximum of the density on a bond between two like atoms of a non-metal or metalloid to those atoms.", "Electrons between the atoms, as in an electride, count as an atom's unless the density has a maximum there.", "The values leave out spin–orbit coupling."], "structure": {"cell": {"a": 6.467, "c": 7.037}, "sites": [["Re", "4f", 0.1434, 0.1434, 0], ["Ga", "4c", 0, 0.5, 0], ["Ga", "8j", 0.3334, 0.3334, 0.2562]], "relaxed_in": "r²SCAN", "starting_structure": "a calculated one from the Materials Project"}, "values": {"mean_charges_e": {"Re": -0.63, "Ga": 0.21}, "charges_of_unlike_sites_e": {"Ga1": 0.17, "Ga2": 0.23}, "mean_basin_volumes_Å3": {"Re": 19.8, "Ga": 17.9}}, "ground_state": {"method": "r²SCAN", "program": "our DFT code", "energy_above_hull_meV_per_atom": 42, "magnetic_order": "none"}, "run_times": {"this_property": ["Our DFT code, r²SCAN single point with Bader charges (16 atoms, 320 k-points): 2.0 min on 4 vCPUs (AMD EPYC)."]}}